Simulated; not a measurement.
{"formula": "C10H16BrN2S4Sb", "space_group": "P-1", "property": "Bader charges", "method": {"name": "r²SCAN+rVV10, with Bader's analysis of the density", "program": "our DFT code", "known_error": "In our tests on over 100 crystals, our DFT code's and VASP's mean charges of an element differed by 0.01 e in the median, and by about 0.3 e at most, in perchlorates, where our DFT code's match a calculation with all the electrons."}, "notes": ["Sites are numbered by element in the order of the structure's list, and are given only where an element's atoms differ by 0.05 e or more.", "A Bader charge is not an oxidation state: in a salt it's usually smaller, and in an alloy it also counts how the atoms share the space.", "Our own script averages the atoms' charges, and gives any maximum of the density on a bond between two like atoms of a non-metal or metalloid to those atoms.", "The values leave out spin–orbit coupling.", "The remaining notes are on the crystal's structure and ground state.", "In a crystal of molecules, the gap in r²SCAN+rVV10 was typically 35 to 45% narrower than by G₀W₀ in our tests."], "values": {"mean_charges_e": {"N": -1.26, "H": 0.04, "Sb": 1.32, "C": 0.18, "S": -0.15, "Br": -0.63}, "charges_of_unlike_sites_e": {"H1": 0.04, "H2": 0.04, "H3": 0.05, "H4": 0.05, "H5": 0.04, "H6": 0.06, "H7": 0.07, "H8": 0.01, "H9": 0.04, "H10": 0.01, "H11": 0.01, "H12": 0.03, "H13": 0.04, "H14": 0.07, "H15": 0.06, "H16": 0.06, "C1": 0.31, "C2": 0.02, "C3": 0.01, "C4": 0.01, "C5": 0.29, "C6": 0.31, "C7": 0.28, "C8": 0.02, "C9": 0.21, "C10": 0.31, "S1": -0.18, "S2": -0.21, "S3": -0.06, "S4": -0.14}, "mean_basin_volumes_Å3": {"N": 10.8, "H": 6.5, "Sb": 24.3, "C": 8.4, "S": 28.3, "Br": 38.9}}, "structure": {"cell": {"a": 6.278, "b": 10.375, "c": 13.134, "alpha": 110.17, "beta": 91.09, "gamma": 103.12}, "sites": [["N", "2i", 0.124, 0.2392, 0.0744], ["N", "2i", 0.3409, 0.8765, 0.5783], ["H", "2i", -0.003, 0.8504, 0.5664], ["H", "2i", 0.0474, 0.9082, 0.7488], ["H", "2i", 0.0664, 0.3736, 0.5853], ["H", "2i", 0.0492, 0.4276, 0.1726], ["H", "2i", 0.0986, 0.0352, 0.0793], ["H", "2i", 0.143, 0.6754, 0.9443], ["H", "2i", 0.1316, 0.9098, 0.4672], ["H", "2i", 0.121, 0.268, 0.2991], ["H", "2i", 0.2364, 0.6968, 0.7489], ["H", "2i", 0.1827, 0.6821, 0.3642], ["H", "2i", 0.1394, 0.6062, 0.5695], ["H", "2i", 0.2881, 0.8525, 0.8665], ["H", "2i", 0.2838, 0.5338, 0.4573], ["H", "2i", 0.3315, 0.1668, 0.158], ["H", "2i", 0.4395, 0.2448, 0.4975], ["H", "2i", 0.4916, 0.2438, 0.3645], ["Sb", "2i", 0.459, 0.6945, 0.1721], ["C", "2i", 0.0384, 0.6804, 0.8792], ["C", "2i", 0.0188, 0.1836, 0.2287], ["C", "2i", 0.1595, 0.7631, 0.8131], ["C", "2i", 0.1052, 0.6851, 0.4387], ["C", "2i", 0.1277, 0.8387, 0.5124], ["C", "2i", 0.1564, 0.1462, 0.1335], ["C", "2i", 0.2402, 0.2541, 0.9952], ["C", "2i", 0.235, 0.6289, 0.5063], ["C", "2i", 0.4315, 0.0047, 0.6495], ["C", "2i", 0.434, 0.7529, 0.5586], ["S", "2i", 0.2132, 0.3742, 0.9342], ["S", "2i", 0.2779, 0.1311, 0.671], ["S", "2i", 0.3153, 0.9502, 0.2814], ["S", "2i", 0.4229, 0.1516, 0.9475], ["Br", "2i", 0.471, 0.5015, 0.7328]], "relaxed_in": "r²SCAN+rVV10", "starting_structure": "a measured one from the Crystallography Open Database"}, "ground_state": {"method": "r²SCAN+rVV10", "program": "our DFT code", "energy_above_hull_meV_per_atom": 136, "magnetic_order": "none"}, "notes_on_the_results": {"notes": ["The remaining notes are on the crystal's structure and ground state.", "Its volume ends 5% smaller than in the measured structure from which it began. The calculation leaves out thermal and zero-point expansion."]}, "run_times": {"this_property": ["Our DFT code, r²SCAN+rVV10 single point with Bader charges (68 atoms, 72 k-points): 80 s on 16 vCPUs (Intel Xeon)."]}}